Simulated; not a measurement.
{"formula": "Rb2CrU3O12", "space_group": "R-3m", "property": "magnetic ground state among collinear orders", "method": {"name": "r²SCAN+U (U = 1 eV on Cr and 1 eV on uranium)", "program": "dft", "known_error": "On oxides and halides with a U in our tests, it told rightly whether a magnet has a net moment or is an antiferromagnet in 158 of 184, missed measured ordered moments by 0.3 μB on average, and gave an order to 10 of 11 that really have none."}, "notes": ["The moments are spins alone, and a site's is that within a sphere whose radius is about 0.4 of its atom's shortest bond.", "The values with spin–orbit coupling rest on a further run, with no atom moved and the spins started along c. All the others leave it out."], "caution": "Some of these results are doubtful; see the notes after them.", "structure": {"cell": {"a": 7.835, "c": 17.542}, "sites": [["Rb", "6c", 0, 0, 0.3677], ["Cr", "3a", 0, 0, 0], ["U", "9d", 0.5, 0, 0.5], ["O", "18h", 0.116, 0.884, 0.9395], ["O", "18h", 0.1278, 0.8722, 0.1986]], "relaxed_in": "r²SCAN+U (U = 1 eV on Cr and 1 eV on uranium)", "starting_structure": "a calculated one from the Alexandria database"}, "values": {"magnetic_order": "ferromagnetic", "kind_of_order_is_decided_in_this_method": true, "net_moment_μB_per_formula_unit": 2.0, "magnetisation_T": 0.075, "site_moments_μB": {"Cr": 1.7}, "with_spin_orbit": {"sizes_of_spin_moments_μB": {"Cr": 1.72}, "net_spin_moment_μB_per_formula_unit": 2.01}, "without_it_on_the_same_k_points": {"sizes_of_spin_moments_μB": {"Cr": 1.7}, "net_spin_moment_μB_per_formula_unit": 2.0}, "list_of_orders": [{"order": "parallel spins", "energy_meV_per_magnetic_atom": 0}, {"order": "spins opposed in all of the Cr–Cr pairs at 7.39 Å", "energy_meV_per_magnetic_atom": 1.1}, {"order": "spins opposed in 1/3 of the Cr–Cr pairs at 7.39 Å", "energy_meV_per_magnetic_atom": 2.0}, {"order": "spins opposed in 2/3 of the Cr–Cr pairs at 7.39 Å", "energy_meV_per_magnetic_atom": 2.4}]}, "ground_state": {"method": "r²SCAN+U", "program": "dft", "energy_above_hull_meV_per_atom": 91}, "notes_on_the_results": {"notes": ["By their coarse meshes of k-points, the list's energies can be several meV off.", "This is the lowest state found from five collinear starts. The list's distances and energies, per Cr, are from rougher runs with fewer k-points, on the structure relaxed from parallel spins. With the full k-points, and relaxed only where that promised a gain, the best other state lies 1.2 meV per Cr higher. The list leaves out the state without moments, which lies at +1750.", "The electrons with a U may settle in several states, and this is the lowest that a search found in this cell.", "In our tests on oxides of tetravalent or pentavalent Cr, so narrow a gap in r²SCAN with a U was typically a quarter of HSE06's. So it may be several times too narrow, though the only one that we could set against measurement was too wide."]}}